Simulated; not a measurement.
{"formula": "CsPbYBr6", "space_group": "P312", "property": "refractive index and optical absorption", "method": {"name": "r²SCAN+rVV10 by independent particles, moved to HSE06's gap, without excitons, local fields, phonons or spin–orbit coupling", "program": "dft", "known_error": "In our tests on 54 crystals with direct gaps over 1.2 eV, it missed the refractive index measured below the gap by 3% on average, while Abbe numbers were about a quarter too high, and absorption near the edge was often only half the measured."}, "notes": ["If p, d or f levels of Pb form a band edge, spin–orbit coupling mixes them, which can shrink the spread between polarisations.", "The onsets share the error of HSE06's gap. In our tests on ten halides of Tl or Pb, HSE06 without spin–orbit coupling missed the measured gap by 0.3 eV on average, either way.", "In our tests on five halides of Tl or Pb, HSE06's gap with the coupling was 0.4 to 1.0 eV narrower than the measured one.", "Coordinates of k are in the reciprocal axes of the conventional cell.", "The remaining notes are on the crystal's structure and ground state.", "The gap of a halide in r²SCAN+rVV10 is typically 25 to 35% too narrow, by our tests.", "With spin–orbit coupling a gap in r²SCAN+rVV10 is usually too narrow, so it needn't be nearer the real one than the gap without."], "caution": "Some of these results are doubtful; see the notes after them.", "values": {"refractive_index_at_long_wavelengths": 1.83, "electronic_permittivity": 3.34, "refractive_index_at_589_nm": 1.88, "refractive_index_at_589_nm_by_polarisation": {"across c": 1.9, "along c": 1.85}, "birefringence_at_long_wavelengths": 0.035, "birefringence_at_589_nm": 0.044, "abbe_number": 21, "onset_of_direct_absorption_at_1_per_μm_eV": 4.86, "onset_above_band_gap_eV": 0.01, "onset_of_direct_absorption_at_10_per_μm_eV": 4.93, "direct_absorption_at_589_nm_per_μm": 0, "efficiency_of_an_ideal_solar_cell_0.5_μm_thick_by_direct_absorption_percent": 0.0}, "structure": {"cell": {"a": 7.639, "c": 7.369}, "sites": [["Cs", "1a", 0, 0, 0], ["Pb", "1d", "1/3", "2/3", 0.5], ["Y", "1f", "2/3", "1/3", 0.5], ["Br", "6l", 0.3928, 0.0214, 0.7263]], "relaxed_in": "r²SCAN+rVV10", "starting_structure": "a calculated one from the Alexandria database"}, "ground_state": {"method": "r²SCAN+rVV10", "program": "dft", "energy_above_hull_meV_per_atom": 47, "magnetic_order": "none"}, "notes_on_the_results": {"notes": ["Every transition is moved up by 0.54 eV, which makes the least direct gap 4.86 eV, as in HSE06. That is also its band gap, to within 0.02 eV.", "The transition across r²SCAN+rVV10's least direct gap, at a point near k = (0.33, 0.33, 0.27), is allowed: its Kane energy 2|p|²/m is 2.39 eV, as a mean over polarisations (3.6 across c and 0.00 along c).", "Some polarisation reaches 1 per μm at 4.86 eV, and at 5.03 eV all of them do, a spread of 0.17 eV. By axis, it is first reached at 4.86 eV across c and 5.03 eV along c.", "Up to 12 eV, the mean ε₂, smoothed by 0.1 eV, has peaks of 4.9 at 5.1 eV, 5.5 at 6.0 eV, 3.5 at 7.7 eV and 2.8 at 10.6 eV.", "Spin–orbit coupling, which is left out, narrows the least direct gap by 0.94 eV, and may move the onsets by as much."]}, "run_times": {"this_property": ["HSE06 single point with band energies (9 atoms, 3×3×3 k-mesh, bands at 5 k-points): 24 s on 16 vCPUs (AMD EPYC).", "r²SCAN+rVV10 single point with independent-particle optics (9 atoms, 4×4×4 k-mesh, 106 bands, k·p interpolation between the k-points): 60 s on 4 vCPUs (AMD EPYC).", "r²SCAN+rVV10 single point with independent-particle optics (9 atoms, 4×4×4 k-mesh, 1 k-point for the optics, 34 empty bands): 31 s on 4 vCPUs (Intel Xeon).", "Together these used 12 vCPU-minutes."]}}